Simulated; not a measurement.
{"step": "Al(CH3)2Cl2* → Al(CH3)2Cl* + Cl*", "face": "γ-TiAl(110)", "about": "Part of a network of reactions for the thermal atomic layer deposition of TiAl on itself. The slab was cut from the crystal at rev-vdW-DF2's lattice (a = 2.808, c = 4.064 Å), and is 8.4 Å thick, with its lowest 57% of atoms held and Al outermost. Its indices are those of the usual four-atom cell, whose a is √2 times that one. In rev-vdW-DF2 it had the lowest surface energy, by only 1 to 3%, of 8 endings of 5 low-index faces that aren't polar, each in its smallest cell, at chemical potentials midway between those of the film's equilibria with its two neighbouring solids. In rev-vdW-DF2's tests of this slab with Cl, CO and an adatom, a finer k-mesh than the energies' moved an energy of adsorption by up to 0.02 eV (1.3%), a wider cell (where the site was the same) by 0.02 eV (1.4%), and more held layers by 0.09 eV (6.0%), where the percentages are of those energies' mean size. The film is taken to be this form of the crystal, though it may grow in another, or be amorphous. The clean slab has no moment in rev-vdW-DF2, but r²SCAN+rVV10 has a magnetic state that is 5 meV an atom lower, which isn't used.", "method": "Plane-wave PAW DFT in our DFT code. rev-vdW-DF2 made the structures and vibrations, from starts that learned potentials proposed, and r²SCAN+rVV10, optB88-vdW and RPBE are single points on those structures. optB88-vdW is close kin to rev-vdW-DF2, so their agreement shows little, and RPBE has no dispersion, so it binds large fragments too weakly. A star marks what is adsorbed. Each fragment is alone in its cell on a clean face, where a film that grows is crowded and rough. Energies are electronic, with no zero-point energy unless they say so. The slab is Al48Ti36, with its lowest 48 atoms held, in a cell of 1.37 nm² by 27.5 Å, with a dipole correction. Its k-mesh is 2×2 shifted for structures and 3×3 for energies, which are extrapolated from a Gaussian smearing of 0.2 eV. Each energy had a search for lower electronic states. rev-vdW-DF2's also tested for a magnet, and the other methods have spin only where it found one. Wavenumbers are with the slab held still, so by the reduced mass the stretch of a bond to one of its atoms is too low, by up to about half where that atom is much the lighter. Reactants and products are each at their lowest found, and apart, from runs that aren't among those timed here. For a metal complex that any cycle doses, a whole silane, H2, O2, O3 and N2O, that is only among the forms in which it lands from the gas. Atoms count as bonded within 1.22 times the sum of their covalent radii plus 0.1 Å, and hollows of different stacking aren't told apart.", "search": "The learned potential PET-MAD began 18 scans and 40 guesses with the bonds half made, and refined the lowest, which it also tried at 24 other places. Another learned potential climbed from 32 copies of the lowest tops. DFT tried 3 of the lowest paths, and a lower one may exist. Moves between sites and conformers are taken to be faster than the step. One calculator jumped between all these structures, which is the likely cause of any warning on its trajectory's energy.", "known_errors": ["Against 15 barriers of small molecules on Ru, Rh, Ir and NiAl, derived from measurements (three are those of functionals that match molecular beams, one of them RPBE), the mean absolute error was 0.41 eV (46% of the mean size) in rev-vdW-DF2, 0.50 (55%) in r²SCAN+rVV10, 0.35 (39%) in optB88-vdW and 0.16 (18%) in RPBE. On average rev-vdW-DF2 put the 7 from the gas 0.56 eV (77%) too low, the 5 splittings on the surface 0.29 eV (31%) too low and the 3 recombinations 0.28 eV (22%) too high. In rev-vdW-DF2, 29 differences between them of over 0.2 eV (0.87 on average) were 58% off, and 86% had the right sign. So rev-vdW-DF2 missed our pass mark (0.2 eV and 25%, with differences under 50% off and 85% right in sign). RPBE met it. Trends between faces are barely tested. No measured case had a halogen, a precursor or a large ligand, or was on Mo or a silicide.", "In all 26 whole reactions that were checked against tabulated enthalpies (of metal halides, carbonyls and RuO₄), all four methods put the way from the gaseous precursor to the film too far uphill, by a mean 1.6 to 1.9 eV a molecule (47% to 57% of the mean size). Their spread doesn't show this error, and how it's shared among the steps is unknown.", "A random 162 steps were searched again on PET-MAD alone, about three times as hard and from another seed. In rev-vdW-DF2 its top was over 0.1 eV lower (about 14% of a typical barrier) in 24, and that much higher in 11. Only 10 of the lower ones were converged saddles that lead to the products, and those were at most 0.5 eV lower.", "As a test of the program alone, VASP made r²SCAN+rVV10 single points on the same structures for 1099 steps of smaller fragments without spin. Its barriers differed from our DFT code's by a mean 0.004 eV (0.6% of their mean size), and by at most 0.03."], "outcome": "In DFT a rough band between a minimum of the reactants and one of the products showed no saddle above both, so the top is the highest minimum on it.", "top_above_the_reactants_eV": {"rev-vdW-DF2": 0.48, "r²SCAN+rVV10": 0.34, "optB88-vdW": 0.64, "RPBE": 0.85, "range": "0.51 eV, 88% of their mean size (0.30 eV without RPBE)"}, "reaction_energy_eV": {"rev-vdW-DF2": -0.02, "r²SCAN+rVV10": -0.11, "optB88-vdW": 0.11, "RPBE": 0.2, "range": "0.31 eV, 282% of their mean size (0.22 eV without RPBE)", "signs": "differ"}, "rates": {"about": "By transition-state theory, at kT/h over the highest in free energy of the top and the two sides, with no tunnelling, diffusion or count of equivalent paths. Where two fragments meet, a constant is per site, and is to be multiplied by both coverages. The adsorbate's atoms vibrate harmonically on a rigid slab, with imaginary modes and those under 50 cm⁻¹ raised to that, which understates the entropy of what is loosely bound.", "°C": [200, 300, 400], "forward": {"rev-vdW-DF2_zero_point_change_to_the_top_eV": -0.01, "rev-vdW-DF2_prefactor_over_the_top_at_300_°C_per_s": "2.9e+11", "log10_rate_constant_per_s": {"rev-vdW-DF2": [6.3, 7.3, 8.0], "r²SCAN+rVV10": [7.8, 8.5, 9.0], "optB88-vdW": [4.7, 5.9, 6.8], "RPBE": [2.4, 4.0, 5.2], "range": [5.4, 4.5, 3.8], "range_without_RPBE": [3.1, 2.6, 2.2]}}, "backward": {"rev-vdW-DF2_zero_point_change_to_the_top_eV": 0.01, "rev-vdW-DF2_prefactor_over_the_top_at_300_°C_per_s": "1.6e+12", "log10_rate_constant_per_s": {"rev-vdW-DF2": [6.6, 7.6, 8.4], "r²SCAN+rVV10": [7.2, 8.1, 8.8], "optB88-vdW": [6.3, 7.4, 8.2], "RPBE": [5.1, 6.4, 7.3], "range": [2.1, 1.7, 1.5], "range_without_RPBE": [0.9, 0.7, 0.6]}}}, "in_rev-vdW-DF2": {"apart": {"Al(CH3)2Cl2*": "Cl to 1 Al (×2)", "Al(CH3)2Cl*": "Al to 4 Al and 1 Ti; C to 1 Al; Cl to 1 Al", "Cl*": "Cl to 2 Al"}, "along_the_path": {"before": {"eV_against_the_top_on_the_structures_mesh": 0.0, "parting_Al1–Cl11_Å": 2.5, "bonded": "Al to 4 Al and 1 Ti; C to 1 Al (×2); Cl to 1 Al (×2)"}, "top": {"eV_against_the_top_on_the_structures_mesh": 0.0, "parting_Al1–Cl11_Å": 2.5, "bonded": "Al to 4 Al and 1 Ti; C to 1 Al (×2); Cl to 1 Al (×2)"}, "after": {"eV_against_the_top_on_the_structures_mesh": -0.45, "parting_Al1–Cl11_Å": 3.95, "bonded": "Al to 3 Al and 1 Ti; C to 1 Al; Cl to 1 Al; Cl to 2 Al"}}, "at_the_top": {"bonds_to_the_slab_Å": {"Al1–Al(s)": [2.65, 2.65, 3.0, 3.02], "Al1–Ti(s)": [2.84], "C2–Al(s)": [2.23], "C6–Al(s)": [2.23], "Cl10–Al(s)": [2.36], "Cl11–Al(s)": [2.35]}, "own_bonds_Å": {"Al1–C2": 2.2, "Al1–C6": 2.21, "Al1–Cl10": 2.46, "Al1–Cl11": 2.5}, "bader_charge_e": -1.88, "bader_charges_e": {"Al1": 1.46, "C2": -0.85, "C6": -0.85, "Cl10": -0.86, "Cl11": -0.86}, "work_function_eV": {"clean": 4.29, "with_it": 4.39}, "d_band_centre_of_the_bonded_atoms_when_clean_eV": 1.13, "largest_move_of_a_slab_atom_Å": 0.19, "wavenumbers_cm-1": "44i 63 80 103 151 175 176 185 198 201 233 259 261 312 367 373 385 495 555 640 686 1183 1204 1364 1377 1388 1405 2886 2898 2945 2954 3013 3013", "structure_Å": "Al1 0.00 0.00 1.56; C2 -1.42 -1.47 2.38; H3 -1.16 -2.54 2.42; H4 -1.00 -1.07 3.32; H5 -2.51 -1.35 2.51; C6 -1.41 1.48 2.39; H7 -0.96 1.08 3.32; H8 -2.50 1.32 2.54; H9 -1.18 2.55 2.42; Cl10 1.68 -1.56 2.45; Cl11 1.69 1.62 2.43; Ti(s) 0.26 0.01 -1.26; Al(s) 2.24 -1.43 0.16; Al(s) -1.73 -1.44 0.17; Al(s) 2.25 1.45 0.16; Al(s) -1.72 1.46 0.18"}}, "run_times": ["a search for a fragment's poses with the learned potential PET-MAD (95 atoms): 627 s on 16 vCPUs (AMD EPYC).", "a search for a step's saddles with the learned potential PET-MAD (95 atoms): 1,340 s on 16 vCPUs (Intel Xeon).", "rev-vdW-DF2 search for a saddle and its ends in our DFT code, with the learned potential PET-MAD choosing the steps, 2 runs (95 atoms): 484 to 2,842 s each on 16 vCPUs (Intel Xeon).", "rev-vdW-DF2 relaxation of a slab in our DFT code (84 atoms): 24 s on 16 vCPUs (AMD EPYC).", "rev-vdW-DF2 single point on a slab in our DFT code, with a search for lower electronic states, 3 runs (84 to 95 atoms): 22 to 812 s each on 16 vCPUs (AMD EPYC, Intel Xeon).", "r²SCAN+rVV10 single point on a slab in our DFT code, with a search for lower electronic states, 2 runs (84 to 95 atoms): 122 to 241 s each on 16 vCPUs (AMD EPYC, Intel Xeon).", "optB88-vdW single point on a slab in our DFT code, with a search for lower electronic states, 2 runs (84 to 95 atoms): 37 to 53 s each on 16 vCPUs (AMD EPYC).", "RPBE single point on a slab in our DFT code, with a search for lower electronic states, 2 runs (84 to 95 atoms): 27 to 35 s each on 16 vCPUs (AMD EPYC).", "searches for saddles and their ends with a learned potential, and not DFT (95 atoms): 8 s on one shared H100.", "rev-vdW-DF2 force constants of an adsorbate by finite differences in our DFT code, 2 runs (95 atoms): 414 to 560 s each on 16 vCPUs (AMD EPYC)."]}